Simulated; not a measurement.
{"formula": "Ga3AsTe3", "space_group": "Cm", "property": "electric field gradients and quadrupole couplings", "method": {"name": "r²SCAN+rVV10", "program": "dft", "known_error": "In our tests on 74 crystals, 83 quadrupole couplings of various elements lay typically 10% from the measured ones, and within 25% four times in five, though small ones can be far off."}, "notes": ["The gradients are for atoms at rest. Vzz is the tensor's principal value of largest size. A coupling is the size of eQVzz/h, for the isotope's tabulated quadrupole moment Q (Stone, IAEA, INDC(NDS)-0833, 2021). A site's number counts its element's sites in the structure's order.", "Spin–orbit coupling is left out, which can move the gradients at and beside Te. In our tests it moved some heavy elements' by next to nothing, and Bi's in Bi₂Se₃ by over half."], "caution": "The crystal's structure or ground state is in some doubt; see the notes after the results.", "structure": {"cell": {"a": 13.666, "b": 4.096, "c": 7.171, "beta": 99.14}, "sites": [["Ga", "2a", 0, 0, 0], ["Ga", "2a", 0.2459, 0, 0.7782], ["Ga", "2a", 0.4976, 0, 0.5314], ["As", "2a", 0.4303, 0, 0.8297], ["Te", "2a", 0.1881, 0, 0.0973], ["Te", "2a", 0.6909, 0, 0.5482], ["Te", "2a", 0.9202, 0, 0.3224]], "relaxed_in": "r²SCAN+rVV10", "starting_structure": "a calculated one from the Materials Project"}, "values": {"sites": {"Ga1": {"Vzz_1e21_V_per_m2": 5.45, "asymmetry": 0.59, "isotope": "69Ga", "quadrupole_coupling_size_MHz": 22.5, "highest_NQR_line_MHz": 11.9}, "Ga2": {"Vzz_1e21_V_per_m2": -4.33, "asymmetry": 0.34, "isotope": "69Ga", "quadrupole_coupling_size_MHz": 17.9, "highest_NQR_line_MHz": 9.12}, "Ga3": {"Vzz_1e21_V_per_m2": -3.34, "asymmetry": 0.48, "isotope": "69Ga", "quadrupole_coupling_size_MHz": 13.8, "highest_NQR_line_MHz": 7.17}, "As": {"Vzz_1e21_V_per_m2": 2.18, "asymmetry": 0.55, "Vzz_axis": "at 13° to its shortest bond (to Ga)", "isotope": "75As", "quadrupole_coupling_size_MHz": 16.4, "highest_NQR_line_MHz": 8.6}, "Te1": {"Vzz_1e21_V_per_m2": -56.5, "asymmetry": 0.37}, "Te2": {"Vzz_1e21_V_per_m2": -23.3, "asymmetry": 0.36}, "Te3": {"Vzz_1e21_V_per_m2": -27.6, "asymmetry": 0.04}}}, "ground_state": {"method": "r²SCAN+rVV10", "program": "dft", "energy_above_hull_meV_per_atom": 22, "magnetic_order": "none"}, "notes_on_the_results": {"notes": ["By Löwdin's projections, As's p orbital along the axis of Vzz holds 1.18 electrons, and the two across it 1.21 each on average. These counts move charge from anions to cations, so they compare only between sites with like neighbours, and to about 0.03 electron. In our tests an imbalance of under 0.2 electron followed the gradient poorly.", "At Ga1, Ga2, Ga3, Te1, Te2 and Te3, a coarser mesh of k-points may change the gradient by up to a quarter, or by 0.04 × 10²¹ V/m² where it is small.", "The remaining notes are on the crystal's structure and ground state.", "Another structure of this formula, one from the Materials Project in space group Pmn2_1, lies 5 meV per atom below the crystal.", "The ground state's bands, in r²SCAN+rVV10, touch or overlap only slightly, and that functional can close a real gap."]}, "run_times": {"this_property": ["r²SCAN+rVV10 single point with electric field gradients, 2 runs (7 atoms): 24 s (1,024 k-points) and 51 s (2,000 k-points) on 16 vCPUs (AMD EPYC).", "r²SCAN+rVV10 single point (7 atoms, 432 k-points): 14 s on 16 vCPUs (AMD EPYC).", "Together these used 24 vCPU-minutes."]}}